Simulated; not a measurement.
{"formula": "ScWFe4", "space_group": "F-43m", "property": "optical response and colour of a metal", "method": {"name": "r²SCAN", "program": "dft", "known_error": "In our tests on 21 metals, its reflectance near 633 nm missed the measured one by 4 percentage points in the median, but by 19 to 28 in copper, TiN and AuAl₂, and in an earlier test by 38 in VN."}, "notes": ["The spectrum is that of independent particles, without local fields or spin–orbit coupling. The free electrons' damping isn't calculated, but taken as 0.1 eV. The transitions between bands are smeared by 0.1 eV, and their lifetimes, which would smooth peaks and dips, are left out.", "A reflectance is a flat surface's at normal incidence, and the colour is that of its mirror reflection in daylight. They and ε are means over polarisations. The film is free-standing and has that mean ε, and the sunlight is AM1.5G. The sphere is far smaller than the wavelength, and a value for a range is a mean over photon energy.", "These are the figures of the magnetic order that is given, and can change much with that order. The plasma energy and colour can be far off if the moments are false.", "The lowest plasmon is taken as the first energy at which ε₁ rises through zero with an ε₂ under 2, or under 5 if that zero is sharp. The strongest peak of energy loss can lie far higher. Over 8 eV ε₁ often grazes zero, so the plasmon can be many eV wide, and another zero could have counted. Its energy hasn't been tested against measurement.", "The remaining notes are on the crystal's structure and ground state.", "r²SCAN puts the magnetic metals Cr, Fe and Co too low in energy beside many of their compounds, so one that has been made can seem unstable, most of all where that element is among its competing phases.", "The magnetic orders were compared without spin–orbit coupling, which is strong on W, and can change which is lowest.", "r²SCAN can give a metal moments that are too large, or that the real one lacks, and can choose the wrong order."], "values": {"unscreened_plasma_energy_of_free_electrons_eV": 3.26, "lowest_plasmon_eV": 16.92, "interband_onset_eV": null, "reflectance_percent": {"450 nm": 57, "550 nm": 62, "633 nm": 63, "650 nm": 63}, "permittivity_at_633_nm": {"ε1": -0.3, "ε2": 36}, "interband_ε2": {"0.5 eV": 46, "0.75 eV": 25, "1 eV": 30, "1.25 eV": 35, "1.5 eV": 44, "2 eV": 35, "3 eV": 19, "5 eV": 8.8}, "plasmonic_quality_−ε1/ε2_at_633_nm": 0.01, "colour_CIELAB": {"L*": 83, "a*": 0, "b*": 4, "C*": 4}, "sunlight_absorbed_by_an_opaque_piece_percent": 40, "daylight_through_a_10_nm_film_percent": 14, "absorption_of_a_small_sphere_in_water_um2_per_um3": {"400 to 700 nm": 11, "700 to 1350 nm": 2.8}, "mean_interband_ε2_from_800_to_2500_nm": 33}, "structure": {"cell": {"a": 6.873}, "sites": [["Sc", "4a", 0, 0, 0], ["W", "4c", 0.25, 0.25, 0.25], ["Fe", "16e", 0.6248, 0.6248, 0.6248]], "relaxed_in": "r²SCAN", "starting_structure": "a calculated one from the Alexandria database"}, "ground_state": {"method": "r²SCAN", "program": "dft", "energy_above_hull_meV_per_atom": 155, "magnetic_order": "ferrimagnetic"}, "notes_on_the_results": {"notes": ["The mean ε₁ first rises through zero at 0.69 eV, but with an ε₂ of 29 that is too damped to count as a plasmon. The lowest zero that is sharp, or has little loss, is the plasmon at 16.92 eV.", "Up to 8 eV, the mean ε₂ of the transitions between bands has a local peak of 44 at 1.6 eV. It is already over 1 at 0.3 eV, the lowest energy that is looked at, so no onset is given. A clear window, in which it stays under 1 just above the plasmon, is looked for only where the plasmon lies under 5 eV.", "The absorption of a small sphere of it in water has no strong, clear peak between 0.5 and 5 eV, but rises to 60 μm² per μm³ by 5 eV. The sphere's plasmon needs ε₁ near −3.5 and a small ε₂."]}, "run_times": {"this_property": ["r²SCAN single point with independent-particle optics (6 atoms, 10×10×10 k-mesh, 107 bands, k·p interpolation between the k-points, spin-polarised): 1.8 min on 4 vCPUs (Intel Xeon)."]}}